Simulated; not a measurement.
{"material": "amorphous Sn₄₆Ga₃₈In₁₆ oxide", "family": "amorphous oxide semiconductors", "design": {"base": "Sn", "second": "Ga", "second_percent": 38, "third": "In", "third_percent": 16, "fourth": null, "fourth_percent": 0}, "nominal_atomic_percent": {"Ga": 13.92, "In": 5.86, "O": 63.37, "Sn": 16.85}, "method": "One cell of this glass, which learned potentials quenched from the melt and DFT then relaxed. One cell's values scatter about the glass's. Springs kept the hot anions from pairing. So fast a quench leaves more disorder than a real glass has, and the composition may really crystallise or unmix. VASP then calculated the cells in r²SCAN+rVV10 at one k-point, without spin. A cell counts as relaxed if no force is over 0.15 eV/Å. A learned potential proposes how the ions follow a strain or a field, and directions in which it slides are pinned. That can leave one cell's modulus a fifth too high. The moduli are Voigt's averages, an upper bound. Neighbours are counted within 1.32 times the cation's usual distance to its three nearest anions, and their means are over the cations. The mean bond length averages each kind of bond's median. The formation energy is from the elements' crystals and molecules, whose runs had their own cutoff and k-meshes, with no correction. The electrons' responses are plain r²SCAN's. ε∞ is from our DFT code, by perturbation theory on a 3×3×3 mesh, with the cells as VASP had relaxed them. The ions' part of κ is VASP's, with Born charges from a finite field at one k-point. The spectrum is VASP's, of independent electrons on a 3×3×3 mesh, with the empty bands raised by HSE06's shift. Tauc's line is fitted where α is 30,000 to 200,000 per cm, and no gap is given where it ends well below the cells' lowest transitions. The index is at 633 nm, from our DFT code's ε∞, with that spectrum's dispersion.", "check_against_measurements": {"summary": "Against measurements on dense films and bulk glasses of oxides and oxynitrides, this method's mean error, and its root-mean-square error in a change, were: density 1% low and 5% (45 cases); Young's modulus 18% low and 21% (29 cases); index 1% high and 3% (34 cases); dielectric constant κ 3% low and 37% (76 cases); Tauc gap 13% low and 23% (31 cases, and 1 with no value). Over amorphous materials of all sorts, they were 1% high and 2% for 50 bond lengths, and 1% high and 13% for 53 coordination numbers. No formation energy or thermal conductivity was compared. Those cases had ε∞ from VASP's finite field at one k-point, so the index and κ with our DFT code's ε∞ haven't been compared with measurements.", "properties": {"density": {"bar": "met", "least_change_taken_as_resolved": "12%"}, "Young's modulus": {"bar": "missed, with an error in a change of 21% (23% among films), against a bar of 11% and 64% for predicting no change", "least_change_taken_as_resolved": "26%"}, "refractive index": {"bar": "missed, with an error in a change of 4.1% among films, against a bar of 3.5% and 19% for predicting no change", "least_change_taken_as_resolved": "7%"}, "dielectric constant κ": {"bar": "missed, with an error in a change of 37% (45% among films), against a bar of 15% and 90% for predicting no change", "least_change_taken_as_resolved": "57%"}, "mean bond length": {"bar": "missed, with an error in a change of 2.7% among films, against a bar of 2% and 22% for predicting no change", "least_change_taken_as_resolved": "4%"}, "mean coordination number": {"bar": "missed, with an error in a change of 13% (15% among films), against a bar of 10% and 69% for predicting no change", "least_change_taken_as_resolved": "17%"}}}, "atoms_in_the_cell": {"Ga": 14, "In": 6, "O": 64, "Sn": 17}, "density_g_per_cm3": 6.376, "youngs_modulus_gpa": 134.153, "mean_coordination": 5.459, "mean_bond_length_angstrom": 2.037, "formation_energy_ev_per_atom": -1.845, "static_dielectric_constant": 14.464, "refractive_index": 2.101, "bulk_modulus_gpa": 127.881, "shear_modulus_gpa": 50.618, "electronic_dielectric_constant": 4.214, "hse06_gap_between_levels_at_gamma_ev": 2.454, "failures": [], "structure_from_the_learned_potential": {"cubic_cell_side_angstrom": 10.718, "positions_angstrom": {"Ga": [[8.315, 6.66, 4.982], [2.835, 10.256, 4.806], [4.731, 1.807, 6.42], [1.446, 3.553, 9.817], [10.161, 1.527, 9.907], [6.901, 6.496, 0.591], [6.531, 10.025, 8.758], [6.078, 3.283, 8.752], [6.557, 1.409, 3.829], [2.906, 6.881, 5.028], [8.736, 9.434, 0.496], [10.537, 10.024, 6.24], [2.926, 8.863, 1.675], [3.465, 4.859, 7.307]], "In": [[5.852, 6.572, 7.607], [8.611, 7.667, 8.227], [3.391, 9.026, 7.466], [1.109, 1.6, 7.363], [6.006, 9.312, 5.696], [9.095, 4.385, 7.92]], "O": [[3.822, 6.858, 8.096], [2.798, 1.155, 3.741], [7.675, 5.82, 8.426], [10.518, 10.118, 4.435], [2.487, 2.221, 8.816], [4.66, 8.923, 1.33], [9.051, 7.76, 3.81], [8.14, 2.387, 3.268], [0.911, 4.928, 0.423], [5.493, 8.815, 7.778], [5.524, 2.949, 10.487], [0.399, 0.189, 9.028], [3.384, 6.498, 3.231], [8.97, 3.332, 6.03], [2.078, 5.711, 6.444], [3.201, 10.109, 9.233], [1.658, 10.45, 6.365], [4.183, 0.124, 6.105], [0.983, 2.736, 5.556], [5.809, 1.992, 2.178], [7.742, 2.727, 8.26], [0.758, 2.22, 0.282], [1.113, 7.584, 5.073], [6.264, 2.217, 5.508], [9.933, 8.435, 6.887], [3.577, 5.136, 0.945], [10.317, 6.157, 8.725], [1.851, 10.245, 0.903], [10.241, 8.388, 10.357], [4.577, 5.971, 5.666], [9.88, 4.702, 3.041], [0.636, 6.975, 2.001], [2.603, 4.824, 9.065], [7.319, 7.55, 6.324], [3.674, 8.556, 5.449], [7.541, 10.673, 1.92], [5.152, 1.744, 8.183], [6.243, 5.147, 1.86], [2.412, 7.749, 0.142], [1.561, 8.214, 8.193], [9.858, 0.86, 6.903], [7.791, 8.956, 9.549], [7.134, 10.645, 7.141], [8.719, 0.575, 10.472], [5.851, 0.268, 10.202], [4.509, 3.912, 3.588], [7.467, 8.128, 1.279], [1.507, 4.82, 4.147], [7.37, 5.238, 4.201], [3.502, 3.175, 6.227], [10.596, 3.059, 8.742], [9.812, 5.726, 6.024], [8.621, 5.762, 0.685], [2.115, 9.208, 3.286], [0.094, 1.763, 2.902], [5.633, 10.424, 3.91], [5.209, 4.576, 7.893], [2.39, 3.317, 2.328], [3.485, 1.732, 0.814], [8.203, 3.126, 0.594], [5.613, 6.576, 10.056], [8.021, 0.383, 4.726], [6.057, 7.728, 3.894], [9.946, 9.71, 1.961]], "Sn": [[3.982, 1.155, 9.709], [6.209, 9.136, 2.472], [0.583, 6.914, 6.959], [8.039, 1.58, 6.462], [8.132, 4.2, 2.302], [10.379, 4.066, 4.818], [4.512, 3.418, 1.565], [1.716, 1.355, 1.849], [1.901, 5.362, 2.225], [3.628, 6.341, 10.019], [1.335, 9.366, 9.846], [7.056, 1.522, 0.6], [5.415, 5.773, 3.828], [9.32, 0.528, 3.196], [0.143, 8.404, 3.421], [10.408, 6.455, 0.167], [2.674, 3.119, 4.401]]}}, "structure_relaxed_by_dft": {"cubic_cell_side_angstrom": 10.703, "positions_angstrom": {"Ga": [[8.296, 6.657, 4.973], [2.85, 10.241, 4.793], [4.729, 1.817, 6.424], [1.449, 3.541, 9.814], [10.124, 1.535, 9.887], [6.887, 6.485, 0.574], [6.51, 10.012, 8.759], [6.092, 3.298, 8.751], [6.539, 1.41, 3.826], [2.893, 6.855, 5.014], [8.72, 9.42, 0.499], [10.531, 10.002, 6.243], [2.915, 8.817, 1.68], [3.461, 4.842, 7.294]], "In": [[5.845, 6.564, 7.61], [8.6, 7.646, 8.235], [3.383, 9.003, 7.45], [1.111, 1.609, 7.345], [6.002, 9.302, 5.686], [9.087, 4.38, 7.904]], "O": [[3.803, 6.84, 8.067], [2.809, 1.159, 3.733], [7.664, 5.795, 8.447], [10.485, 10.101, 4.433], [2.485, 2.209, 8.806], [4.657, 8.841, 1.32], [9.029, 7.74, 3.772], [8.146, 2.392, 3.272], [0.909, 4.918, 0.423], [5.481, 8.793, 7.775], [5.541, 2.983, 10.489], [0.392, 0.192, 9.012], [3.39, 6.51, 3.2], [8.949, 3.338, 6.013], [2.045, 5.674, 6.444], [3.197, 10.082, 9.219], [1.67, 10.44, 6.357], [4.199, 0.121, 6.104], [0.974, 2.736, 5.537], [5.809, 2.011, 2.18], [7.757, 2.708, 8.264], [0.743, 2.209, 0.294], [1.102, 7.58, 5.071], [6.259, 2.236, 5.501], [9.91, 8.417, 6.889], [3.574, 5.133, 0.937], [10.313, 6.139, 8.719], [1.873, 10.231, 0.9], [10.224, 8.379, 10.341], [4.555, 5.949, 5.647], [9.887, 4.697, 3.015], [0.636, 6.973, 1.999], [2.628, 4.795, 9.063], [7.314, 7.534, 6.33], [3.677, 8.54, 5.429], [7.521, 10.663, 1.925], [5.153, 1.75, 8.191], [6.228, 5.138, 1.849], [2.383, 7.721, 0.138], [1.553, 8.205, 8.181], [9.845, 0.865, 6.887], [7.768, 8.931, 9.547], [7.106, 10.639, 7.134], [8.681, 0.567, 10.437], [5.824, 0.267, 10.213], [4.495, 3.911, 3.585], [7.46, 8.111, 1.287], [1.516, 4.845, 4.141], [7.358, 5.218, 4.193], [3.474, 3.164, 6.225], [10.589, 3.065, 8.724], [9.794, 5.728, 6.006], [8.616, 5.754, 0.684], [2.106, 9.203, 3.286], [0.106, 1.761, 2.921], [5.586, 10.409, 3.89], [5.234, 4.556, 7.822], [2.373, 3.319, 2.323], [3.483, 1.75, 0.808], [8.225, 3.109, 0.603], [5.596, 6.557, 10.016], [7.99, 0.367, 4.721], [6.069, 7.717, 3.896], [9.945, 9.72, 1.949]], "Sn": [[3.967, 1.144, 9.695], [6.194, 9.122, 2.466], [0.582, 6.906, 6.953], [8.03, 1.582, 6.455], [8.128, 4.204, 2.296], [10.365, 4.072, 4.803], [4.51, 3.427, 1.562], [1.718, 1.35, 1.85], [1.904, 5.361, 2.212], [3.613, 6.338, 9.997], [1.327, 9.361, 9.831], [7.043, 1.528, 0.599], [5.405, 5.767, 3.819], [9.305, 0.539, 3.198], [0.138, 8.398, 3.414], [10.4, 6.448, 0.164], [2.664, 3.121, 4.391]]}}, "run_times": ["r²SCAN response to a field in our DFT code, 4 runs (101 atoms): 29 to 34 s each on one H100."]}